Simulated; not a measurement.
{"formula": "K2CaYbBi2", "space_group": "P-4m2", "property": "a calculation that gave no result", "of": {"calculation": "an absorption spectrum with spin–orbit coupling", "settings": {"gap": "HSE06", "wavelength": 589, "thickness": 500}}, "method": {"name": "an absorption spectrum with spin–orbit coupling, for the crystal as relaxed in r²SCAN+rVV10", "program": "dft"}, "notes": ["The remaining notes are on the crystal's structure and ground state.", "r²SCAN binds trivalent Yb too weakly, by about 0.6 eV for each Yb atom beyond its usual error, and divalent YbCl₂ by 0.4, in our tests against measurement. It also puts Yb's filled 4f levels too high, which narrows the gap of a compound of divalent Yb or closes it.", "The ground state's two gaps alone don't show whether spin–orbit coupling has inverted the bands.", "Without spin–orbit coupling, the gap in r²SCAN+rVV10 of a compound of Pb, Bi or Po can be far wider than the real one, as it is in PbTe and Bi₂Te₃.", "With spin–orbit coupling a gap in r²SCAN+rVV10 is usually too narrow, unless the bands are inverted, so it needn't be nearer the real one than the gap without."], "structure": {"cell": {"a": 5.319, "c": 8.406}, "sites": [["K", "2g", 0, 0.5, 0.3648], ["Ca", "1a", 0, 0, 0], ["Yb", "1b", 0.5, 0.5, 0], ["Bi", "2g", 0, 0.5, 0.7898]], "relaxed_in": "r²SCAN+rVV10", "starting_structure": "a calculated one from the Open Quantum Materials Database"}, "ground_state": {"method": "r²SCAN+rVV10", "program": "dft", "energy_above_hull_meV_per_atom": 7, "magnetic_order": "none"}, "notes_on_the_results": {"notes": ["It stopped with an error."]}, "run_times": {"this_calculation": ["r²SCAN single point, 2 runs (6 atoms): 11 s (36 k-points) and 16 s (150 k-points) on 4 vCPUs (Intel Xeon).", "r²SCAN single point with band energies, 2 runs (6 atoms, 96 k-points): 16 s (bands at 14 k-points) and 35 s (bands at 79 k-points) on 4 vCPUs (Intel Xeon).", "r²SCAN+SOC single point with band energies (6 atoms, 64 k-points, with a search for the band edges over many further k-points): 34 s on 16 vCPUs (Intel Xeon).", "r²SCAN+SOC ground state and band symmetries (6 atoms, 144 k-points): 61 s on 16 vCPUs (Intel Xeon).", "r²SCAN+SOC single point with independent-particle optics, stopped by an error, 3 runs (6 atoms, 108 k-points, 6,912-point k-mesh for the optics, 102 empty bands): 9.0 to 11 min each on 32 vCPUs (Intel Xeon), summing to 30 min.", "r²SCAN single point with independent-particle optics (6 atoms, 108 k-points, 6,912-point k-mesh for the optics, 92 bands): 2.9 min on 16 vCPUs (Intel Xeon).", "Together these used 17 vCPU-hours."]}}